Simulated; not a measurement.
{"material": "Ni₁₃In₉ with Cu on 5 of 13 Ni sites and Bi on 4 of 9 In sites", "family": "alloyed compounds of solder joints and wire bonds", "design": {"compound": "Ni13In9", "pad_additive": "Cu", "pad_percent": 40, "solder_additive": "Bi", "solder_percent": 50}, "formula": "Ni8Cu5In5Bi4", "started_from": "a structure of the plain compound from a list of calculated crystals, which a learned potential may have relaxed", "space_group_of_that_start": "C2/m", "method": "r²SCAN, at 0 K, with the cell and atoms relaxed and without spin–orbit coupling", "check_against_measurements": {"summary": "For plain compounds the change of volume passed its check against diffraction, where differences between two missed by 1.6 percentage points (root mean square, 106 crystals), or 2.1 for those of Fe and Co (19). So did an additive's effect on it in alloys without Fe or Co, missing by 0.8 in 10 series. The heat was compared with calorimetry on 52 crystals, and on 11 additions, whose effects it missed by 3.7 kJ for each mole of atoms, against a bar of 2.5, and the energy above rivals is unchecked.", "properties": {"change of volume": {"bar": "missed, with an error in an additive's effect of 1.01 percentage points in alloys with Fe or Co, the only ones that missed, against a bar of 1 and 1.7 for predicting no change", "least_change_taken_as_resolved": "2.2 percentage points"}, "heat of reaction": {"bar": "missed, with an error in a change of 11 kJ for each mole of atoms, against a bar of 8 and 27 for predicting no change", "least_change_taken_as_resolved": "11.1 kJ/mol of atoms"}}}, "warnings": "The compound is in the lowest of the ordered structures that were tried, which isn't always the one that is known, and it may form only when hot or under pressure. Most measured compounds of Cu, Ni, Fe and Co give out more heat than is calculated, so a positive heat needn't mean that one doesn't form. The rivals are the elements and a list of binary compounds, calculated in the same way, with no solid solutions or ternary compounds. Phonons aren't tested.", "volume_change_on_forming_from_the_solid_elements_percent": -13.52, "heat_of_formation_kJ_per_mole_of_atoms": 4.56, "energy_above_its_rivals_kJ_per_mole_of_atoms": 14.32, "rivals_lowest_mixture_by_shares_of_the_atoms": {"Ni": 0.136, "Cu": 0.227, "Bi": 0.182, "NiIn": 0.455}, "largest_move_of_an_atom_on_relaxing_angstrom": 0.85, "largest_strain_of_the_cells_shape_percent": 10.9, "passes_the_test_of_stability": false, "test_of_stability": "On relaxing, no atom moves by over 0.6 Å and the cell's shape strains by at most 12%. The crystal also lies at most 5 kJ for each mole of atoms above its rivals, or, if the compound without additives already lies above its own rivals, at most 5 kJ more than that.", "volume_cubic_angstrom_per_atom": 16.515, "density_g_per_cm3": 10.042, "structure_before_relaxing": {"cell_angstrom": [[6.9573, 0.0, 0.0], [-1.507, 6.7922, 0.0], [-2.7313, -3.3912, 7.6659]], "symbols": ["Bi", "In", "Bi", "In", "In", "In", "Bi", "Bi", "In", "Ni", "Cu", "Ni", "Ni", "Ni", "Ni", "Cu", "Ni", "Cu", "Ni", "Ni", "Cu", "Cu"], "fractional_positions": [[0.02188, 0.75256, 0.1928], [0.55794, 0.82403, 0.38197], [0.95373, 0.71295, 0.66668], [0.44024, 0.17093, 0.1928], [0.04627, 0.28705, 0.33332], [0.5, 0.5, 0.0], [0.97812, 0.24744, 0.8072], [0.55976, 0.82907, 0.8072], [0.44206, 0.17597, 0.61803], [0.2183, 0.45364, 0.1564], [0.5, 0.5, 0.5], [0.22005, 0.45583, 0.67587], [0.70276, 0.93809, 0.1564], [0.77995, 0.54417, 0.32413], [0.23508, 0.73508, 0.5], [0.241, 0.73935, 0.98035], [0.29724, 0.06191, 0.8436], [0.759, 0.26065, 0.01965], [0.7817, 0.54636, 0.8436], [0.76492, 0.26492, 0.5], [0.0, 0.0, 0.0], [0.0, 0.0, 0.5]]}, "structure_after_relaxing": {"cell_angstrom": [[6.8815, 0.3034, 0.3631], [-1.1926, 6.8294, 0.3372], [-2.4513, -3.0914, 7.3691]], "symbols": ["Bi", "In", "Bi", "In", "In", "In", "Bi", "Bi", "In", "Ni", "Cu", "Ni", "Ni", "Ni", "Ni", "Cu", "Ni", "Cu", "Ni", "Ni", "Cu", "Cu"], "fractional_positions": [[-0.00184, 0.72992, 0.1946], [0.55855, 0.82515, 0.36318], [0.93607, 0.67078, 0.64436], [0.43645, 0.15551, 0.16648], [0.06135, 0.33173, 0.3734], [0.50161, 0.47479, -0.00817], [1.00436, 0.28321, 0.80338], [0.58976, 0.85931, 0.84408], [0.40079, 0.14573, 0.60194], [0.26684, 0.4937, 0.19037], [0.46752, 0.4694, 0.47335], [0.28749, 0.516, 0.70541], [0.77437, 1.01752, 0.20025], [0.71457, 0.49347, 0.30619], [0.26435, 0.75269, 0.511], [0.26478, 0.75588, 0.99623], [0.23216, -0.00987, 0.80778], [0.82158, 0.30282, 0.05544], [0.68061, 0.46808, 0.75952], [0.71213, 0.22222, 0.47562], [0.04109, 0.04627, 0.03886], [-0.01449, -0.00377, 0.49698]]}, "additives_sites": "One ordered arrangement, the lowest that the learned potential PET-MAD found on relaxing candidates. It also gave the starting volume.", "run_times": ["search of arrangements with the learned potential PET-MAD (22 atoms): 112 s on 16 vCPUs (AMD EPYC).", "r²SCAN relaxation of the cell, 2 runs (22 atoms): 3,265 to 5,292 s each on 16 vCPUs (Intel Xeon).", "r²SCAN bands in the DFT code (22 atoms): 155 s on 16 vCPUs (AMD EPYC)."]}